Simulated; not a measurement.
{"formula": "CrHI4", "space_group": "C2/c", "property": "magnetic ordering temperature, exchange couplings and magnons", "method": {"name": "r²SCAN+U+rVV10 (U = 1 eV on Cr) fit to collinear orders' energies, with a classical Monte Carlo", "program": "The DFT code and UppASD 6.0.2", "known_error": "On oxides and fluorides with a U it was mostly too low, and came within a quarter of the measured ordering temperature for 7 of 9 in our first test but only 1 of 11 in a second, where it gave 0.1 to 2 times the measured one, and it was far too high for a ferromagnetic iodide."}, "notes": ["These values belong to the calculated collinear order, which may well not be the real one, and another order would have others.", "The couplings are from the energies of collinear orders, with the relaxed crystal held. 13 runs were made, in cells of up to 24 atoms. The k-meshes have 12 to 24 points.", "The Curie–Weiss temperature is much rougher than an ordering temperature, and can have the wrong sign where couplings compete.", "A coupling's neighbours are the number of such pairs that an atom of its first site has, on average.", "With the same couplings, quantum spins S would have mean-field and Curie–Weiss temperatures (S + 1)/S times as large as these classical ones.", "With a U the couplings and magnons may still be too strong. Classical spins order too low, which can hide that in the temperature.", "The values leave out spin–orbit coupling.", "The remaining notes are on the crystal's structure and ground state.", "In our tests on five chlorides and bromides, the gap in r²SCAN with a U was up to 1.5 eV too narrow.", "With spin–orbit coupling a gap in r²SCAN+U+rVV10 is usually too narrow, so it needn't be nearer the real one than the gap without.", "r²SCAN+U+rVV10 can choose the wrong magnetic order, or give one to a crystal that really has none."], "caution": "Some of these results are doubtful; see the notes after them.", "structure": {"cell": {"a": 6.55, "b": 19.287, "c": 6.958, "beta": 92.73}, "sites": [["Cr", "4e", 0, 0.0502, 0.25], ["H", "4e", 0, 0.646, 0.25], ["I", "8f", 0.233, 0.05, 0.585], ["I", "8f", 0.2446, 0.1528, 0.106]], "relaxed_in": "r²SCAN+U+rVV10 (U = 1 eV on Cr)", "starting_structure": "a calculated one from the Alexandria database"}, "values": {"curie_temperature_K": null, "mean_field_temperature_K": 103, "curie_weiss_temperature_K": 103, "model_keeps_the_order": true, "magnon_bandwidth_meV": 34, "mean_spins_with_what_they_induce_μB": {"Cr": 3.0}, "chief_couplings": [{"pair": "Cr–Cr", "distance_Å": 3.98, "neighbours": 2, "J_meV": 12.3}, {"pair": "Cr–Cr", "distance_Å": 6.55, "neighbours": 2, "J_meV": -0.35}, {"pair": "Cr–Cr", "distance_Å": 6.96, "neighbours": 2, "J_meV": 0.8}, {"pair": "Cr–Cr", "distance_Å": 7.52, "neighbours": 2, "J_meV": 0.5}]}, "ground_state": {"method": "r²SCAN+U+rVV10", "program": "dft", "energy_above_hull_meV_per_atom": 69, "magnetic_order": "ferromagnetic", "kind_of_order_is_decided_in_this_method": false}, "notes_on_the_results": {"notes": ["They are fitted to E = −Σ J e·e over pairs of unit vectors, so a positive J favours parallel spins. There are 5 couplings, out to 9.0 Å, which take in those of longer bonds. Of the couplings, 1 is too small to tell from none, and taken as none. The fit has no separate term for one bond within that reach, at 7.81 Å, so its coupling is either missing or taken in by others. The fit misses the energies by 0.29 meV per spin, where those energies span 26 meV per spin. So large a misfit could hide weak couplings that matter, so the results are rough.", "All of one atom's couplings add up to: Cr +26.5 meV.", "In the model this order is stable against every small turn, so no spiral, canting or other order lies lower.", "In a classical Monte Carlo (UppASD) it orders at 12 K, against 103 K in mean field. Its couplings of over a twentieth of the strongest join the spins only into chains. The Monte Carlo's figure then rests on what little holds the order together, and on the shape of the sample that was simulated, so it isn't given as a value. Whether and where the real crystal orders would also depend on quantum fluctuations and on the anisotropy, which is left out.", "The magnons are from linear spin-wave theory without anisotropy, and some spins twist almost freely, at least in one direction, so no stiffness is given for the long waves.", "The remaining notes are on the crystal's structure and ground state.", "The magnetic order is undecided, since the lowest states are too close to rank with confidence."]}, "run_times": {"this_property": ["r²SCAN+U+rVV10 single point, 2 runs (12 atoms, 24 k-points, spin-polarised): 56 s to 1.8 min each on 4 vCPUs (Intel Xeon).", "r²SCAN+U+rVV10 single point, 11 runs (24 atoms, spin-polarised): from 14 s (12 k-points) to 30 s (18 k-points) on 16 vCPUs (Intel Xeon), summing to 3.6 min.", "UppASD, classical Heisenberg Monte Carlo temperature scan with the model's ground state and spin waves (2 spins and 8 couplings per cell, supercells of some thousands of spins): 17 s on 16 vCPUs (AMD EPYC).", "Together these used 73 vCPU-minutes."]}}